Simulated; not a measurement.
{"formula": "AgAlGeSe4", "space_group": "I-4", "property": "band gap", "method": {"name": "HSE06, without phonons or spin–orbit coupling, but for the values that name the coupling", "program": "dft", "known_error": "In our tests on 80 compounds of Cu or Ag, HSE06 missed the measured gap by 0.35 eV on average, and was usually too narrow."}, "notes": ["HSE06's band edges were sought on its k-mesh, at points where the ground state's bands lie at or near their edges, and where its own levels pointed to a narrower gap. So a place that symmetry doesn't fix is usually taken from those bands, and is only rough.", "Coordinates of k are in the reciprocal axes of the conventional cell."], "structure": {"cell": {"a": 5.898, "c": 10.236}, "sites": [["Ag", "2a", 0, 0, 0], ["Al", "2b", 0, 0, 0.5], ["Ge", "2c", 0, 0.5, 0.25], ["Se", "8g", 0.2313, 0.2355, 0.3632]], "relaxed_in": "r²SCAN+rVV10", "starting_structure": "a calculated one from the Alexandria database"}, "values": {"band_gap_eV": 2.49, "gap_type": "indirect", "valence_top_at": "near k = (0.63, 0.08, 0)", "conduction_bottom_at": "Γ", "least_direct_gap_eV": 2.6, "least_direct_gap_at": "Γ", "band_gap_with_spin_orbit_eV": 2.47}, "measured": ["Measured on AgAlGeSe4 (phase not stated): band gap 2.02 eV.", "Measured on AgAlGeSe4 (phase not stated): optical gap 2.02 eV (298 K)."], "ground_state": {"method": "r²SCAN+rVV10", "program": "dft", "energy_above_hull_meV_per_atom": 3, "band_gap_eV": 1.83, "magnetic_order": "none"}, "notes_on_the_results": {"notes": ["The gap with spin–orbit coupling is HSE06's, less the 0.02 eV that the coupling takes from the gap in r²SCAN on this structure."]}, "run_times": {"this_property": ["HSE06 single point with band energies (7 atoms, 4×4×4 k-mesh, bands at 2 k-points): 30 s on 16 vCPUs (AMD EPYC).", "r²SCAN single point, 2 runs (7 atoms): 10 s (4×4×4 k-mesh) and 16 s (245 k-points) on 4 vCPUs (AMD EPYC).", "r²SCAN single point with band energies, 3 runs (7 atoms, 4×4×4 k-mesh): from 16 s (bands at 63 k-points) to 18 s (bands at 45 k-points) on 4 vCPUs (AMD EPYC), summing to 50 s.", "r²SCAN+SOC single point with band energies (7 atoms, 4×4×4 k-mesh, with a search for the band edges over many further k-points): 20 s on 16 vCPUs (AMD EPYC).", "Together these used 18 vCPU-minutes.", "Of these, the runs added for a study of the band edges with spin–orbit coupling (methods run: r²SCAN, r²SCAN+SOC) used 10 vCPU-minutes.", "A calculation may also rest on runs that weren't added for it."]}}